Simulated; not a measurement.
{"formula": "RuTe2", "space_group": "Pnnm", "property": "band gap", "method": {"name": "HSE06, without phonons or spin–orbit coupling, but for the values that name the coupling", "program": "dft", "known_error": "In our tests on 13 compounds of Ru, Rh or Os without moments, to which it gave under 2.3 eV, HSE06's gap was always wider than the measured one, by 0.35 eV on average."}, "notes": ["HSE06's band edges were sought on its k-mesh, at points where the ground state's bands lie at or near their edges, and where its own levels pointed to a narrower gap. So a place that symmetry doesn't fix is usually taken from those bands, and is only rough.", "The change that spin–orbit coupling makes to the gap is from HSE06 made self-consistent with it.", "Coordinates of k are in the reciprocal axes of the conventional cell."], "values": {"band_gap_eV": 1.08, "gap_type": "indirect", "valence_top_at": "near k = (0.36, 0, 0)", "conduction_bottom_at": "zone-boundary point k = (0, 0.5, 0.5)", "least_direct_gap_eV": 1.7, "least_direct_gap_at": "near k = (0, 0.3, 0)", "band_gap_with_spin_orbit_eV": 0.97, "least_direct_gap_with_spin_orbit_eV": 1.62}, "measured": ["Measured on RuTe2 (phase not stated): band gap 0.25 eV (thermal gap).", "Measured on RuTe2 (phase not stated): band gap 0.25 eV."], "structure": {"cell": {"a": 5.334, "b": 6.441, "c": 4.039}, "sites": [["Ru", "2a", 0, 0, 0], ["Te", "4g", 0.2196, 0.3671, 0]], "relaxed_in": "r²SCAN", "starting_structure": "a measured one from the Crystallography Open Database"}, "ground_state": {"method": "r²SCAN", "program": "dft", "energy_above_hull_meV_per_atom": 0, "band_gap_eV": 0.52, "band_gap_with_spin_orbit_eV": 0.46, "magnetic_order": "none"}, "run_times": {"this_property": ["HSE06 single point with band energies, 2 runs (6 atoms): 15 s (36 k-points, bands at 3 k-points) and 88 s (128 k-points, bands at 5 k-points) on 16 vCPUs (AMD EPYC).", "HSE06+SOC single point with band energies (6 atoms, 36 k-points, bands at 3 k-points): 3.0 min on 16 vCPUs (AMD EPYC).", "Together these used 76 vCPU-minutes."]}}